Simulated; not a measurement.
{"formula": "CrRuGa", "space_group": "I4mm", "property": "relaxed structure and formation energy", "method": {"name": "r²SCAN", "program": "dft", "known_error": "On magnetic metals in our tests, it missed measured formation enthalpies by 0.08 eV per atom and volumes by 2% on average. Its competing phases and elements may have used any of our builds. Put on one zero, their energies agreed within 0.13 meV per atom in nine of ten, but about one magnetic run in fifty ended in another state."}, "notes": ["A learned potential took the relaxation's first steps, and DFT finished it. No distortion of lower symmetry was looked for, except any that an order of spins or orbitals brings, so the crystal may be unstable against one.", "The hull is built from a list of measured and predicted phases of these elements, in the same method. Most of those were relaxed by a learned potential and then loosely by DFT, which in a few left the potential's cell as it was.", "In our tests the cohesive energies of 22 transition metals missed by 0.4 eV per atom on average, and a compound carries its elements' errors in proportion.", "The states at the Fermi level are averaged over about 0.1 eV.", "Our list of phases has no other structure of this formula, so none was compared.", "r²SCAN puts the magnetic metals Cr, Fe and Co too low in energy beside many of their compounds, so one that has been made can seem unstable, most of all where that element is among its competing phases. In our tests, the formation energies of CoSb, Co₂P, Zr₂Co, HfCo₂, FeGe, FeSi and Cr₃Si lay about 0.1 to 0.2 eV per atom above measured ones, but those of Pt's alloys with Cr or Fe (CrPt₃, FePt, FePt₃ and Fe₃Pt) lay about as far below.", "r²SCAN can give a metal moments that are too large, or that the real one lacks, and can choose the wrong order.", "r²SCAN's large moments on Cr made several metals' volumes over 5% too large in our tests."], "structure": {"cell": {"a": 3.052, "c": 8.742}, "sites": [["Cr", "2a", 0, 0, 0], ["Ru", "2a", 0, 0, 0.3328], ["Ga", "2a", 0, 0, 0.6719]], "relaxed_in": "r²SCAN", "before_relaxation": {"source": "a calculated one from the Alexandria database", "space_group": "I4mm", "cell": {"a": 2.926, "c": 9.272}, "sites": [["Cr", "2a", 0, 0, 0], ["Ru", "2a", 0, 0, 0.3433], ["Ga", "2a", 0, 0, 0.667]]}}, "values": {"formation_energy_eV_per_atom": -0.167, "energy_above_hull_meV_per_atom": 72, "cohesive_energy_eV_per_atom": 4.37, "band_gap_eV": 0.0, "states_at_fermi_level_per_eV_per_atom": 0.58, "unenhanced_sommerfeld_coefficient_mJ_per_K2_per_mol_of_atoms": 1.38, "density_g_per_cm3": 9.09, "volume_Å3_per_atom": 13.57, "magnetic_order": "antiferromagnetic", "kind_of_order_is_decided_in_this_method": true, "net_moment_μB_per_formula_unit": 0.0, "dimensions_of_bonding": 3, "is_polar": true, "nearest_neighbours_Å": {"Ru–Ga": 2.58, "Cr–Ru": 2.61}, "neighbours": {"Cr": "5 Ru (4 at 2.61 and 1 at 2.91 Å), 5 Ga (4 at 2.63 and 1 at 2.87 Å) and 4 Cr at 3.05 Å", "Ru": "5 Ga (4 at 2.58 and 1 at 2.96 Å), 5 Cr (4 at 2.61 and 1 at 2.91 Å) and 4 Ru at 3.05 Å", "Ga": "5 Ru (4 at 2.58 and 1 at 2.96 Å), 5 Cr (4 at 2.63 and 1 at 2.87 Å) and 4 Ga at 3.05 Å"}, "lowest_mixture_of_other_formulas": [{"formula": "Ru2CrGa", "space_group": "Fm-3m", "share_of_atoms": 0.444, "formation_energy_eV_per_atom": -0.207, "structure_is_from": "the Materials Project"}, {"formula": "RuGa2", "space_group": "Fddd", "share_of_atoms": 0.333, "formation_energy_eV_per_atom": -0.439, "structure_is_from": "the Materials Project"}, {"formula": "Cr", "share_of_atoms": 0.222}], "energy_above_that_mixture_meV_per_atom": 72}, "notes_on_the_results": {"notes": ["The formation energy is relative to antiferromagnetic bcc Cr, hcp Ru and α-Ga."]}, "run_times": {"relaxation_and_ground_state": ["The learned potential PET-OMat, first guess at the structure, which DFT may not use (3 atoms): 8 s on 4 vCPUs (AMD EPYC).", "r²SCAN single point, 19 runs: from 7 s (3 atoms, 243 k-points, spin-polarised) to 47 s (6 atoms, 400 k-points, spin-polarised, light settings) on 4 vCPUs (Intel Xeon), summing to 6.8 min.", "r²SCAN single point, 3 runs (12 atoms, 288 k-points, spin-polarised, light settings): 14 to 24 s each on 16 vCPUs (Intel Xeon), summing to 55 s.", "r²SCAN relaxation, 4 runs (spin-polarised): from 17 s (6 atoms, 432 k-points, 2 steps) to 27 s (3 atoms, 800 k-points, 10 steps) on 4 vCPUs (Intel Xeon), summing to 88 s.", "r²SCAN relaxation, 6 runs (spin-polarised): from 7 s (6 atoms, 504 k-points, 5 steps) to 27 s (12 atoms, 288 k-points, 7 steps) on 16 vCPUs, summing to 1.7 min.", "r²SCAN single point with band energies (6 atoms, 1,024 k-points, bands at 422 k-points, spin-polarised): 19 s on 16 vCPUs (AMD EPYC).", "Together these used 81 vCPU-minutes."]}}